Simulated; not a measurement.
{"step": "CF3* → CF2* + F*", "face": "Cu(111)", "about": "Part of a network of reactions for the thermal atomic layer deposition of Cu on itself. The slab was cut from the crystal at rev-vdW-DF2's lattice (a = 3.608 Å), and is 6.2 Å thick, with its lowest 50% of atoms held. In rev-vdW-DF2's tests of this slab with Cl, CO and an adatom, a finer k-mesh than the energies' moved an energy of adsorption by up to 0.02 eV (1.4%), a wider cell (where the site was the same) by 0.03 eV (2.2%), and more held layers by 0.04 eV (3.0%), where the percentages are of those energies' mean size.", "method": "Plane-wave PAW DFT in our DFT code. rev-vdW-DF2 made the structures and vibrations, from starts that learned potentials proposed, and r²SCAN+rVV10, optB88-vdW and RPBE are single points on those structures. optB88-vdW is close kin to rev-vdW-DF2, so their agreement shows little, and RPBE has no dispersion, so it binds large fragments too weakly. A star marks what is adsorbed. Each fragment is alone in its cell on a clean face, where a film that grows is crowded and rough. Energies are electronic, with no zero-point energy unless they say so. The slab is Cu64, with its lowest 32 atoms held, in a cell of 0.90 nm² by 22.5 Å, with a dipole correction. Its k-mesh is 2×2 shifted for structures and 4×4 shifted for energies, which are extrapolated from a Gaussian smearing of 0.2 eV. Each energy had a search for lower electronic states. rev-vdW-DF2's also tested for a magnet, and the other methods have spin only where it found one. Wavenumbers are with the slab held still, so by the reduced mass the stretch of a bond to one of its atoms is too low, by up to about half where that atom is much the lighter. Reactants and products are each at their lowest found, and apart, from runs that aren't among those timed here. Atoms count as bonded within 1.22 times the sum of their covalent radii plus 0.1 Å, and hollows of different stacking aren't told apart.", "search": "The learned potential PET-MAD began 18 scans and 40 guesses with the bonds half made, and refined the lowest, which it also tried at 24 other places. Another learned potential climbed from 32 copies of the lowest tops. DFT tried 1 of the lowest paths, and a lower one may exist. Moves between sites and conformers are taken to be faster than the step. One calculator jumped between all these structures, which is the likely cause of any warning on its trajectory's energy.", "known_errors": ["Against 15 barriers of small molecules on Ru, Rh, Ir and NiAl, derived from measurements (three are those of functionals that match molecular beams, one of them RPBE), the mean absolute error was 0.41 eV (46% of the mean size) in rev-vdW-DF2, 0.50 (55%) in r²SCAN+rVV10, 0.35 (39%) in optB88-vdW and 0.16 (18%) in RPBE. On average rev-vdW-DF2 put the 7 from the gas 0.56 eV (77%) too low, the 5 splittings on the surface 0.29 eV (31%) too low and the 3 recombinations 0.28 eV (22%) too high. In rev-vdW-DF2, 29 differences between them of over 0.2 eV (0.87 on average) were 58% off, and 86% had the right sign. So rev-vdW-DF2 missed our pass mark (0.2 eV and 25%, with differences under 50% off and 85% right in sign). RPBE met it. Trends between faces are barely tested. No measured case had a halogen, a precursor or a large ligand, or was on Mo or a silicide.", "A random 162 steps were searched again on PET-MAD alone, about three times as hard and from another seed. In rev-vdW-DF2 its top was over 0.1 eV lower (about 14% of a typical barrier) in 24, and that much higher in 11. Only 10 of the lower ones were converged saddles that lead to the products, and those were at most 0.5 eV lower.", "As a test of the program alone, VASP made r²SCAN+rVV10 single points on the same structures for 1099 steps of smaller fragments without spin. Its barriers differed from our DFT code's by a mean 0.004 eV (0.6% of their mean size), and by at most 0.03."], "outcome": "The top is a saddle that was converged on DFT's forces, with a negative curvature along its mode. DFT relaxations from its two sides gave the structures before and after it. Those could stop at 0.05 eV/Å, so either may be a shelf and no true minimum.", "top_above_the_reactants_eV": {"rev-vdW-DF2": 0.49, "r²SCAN+rVV10": 0.36, "optB88-vdW": 0.47, "RPBE": 0.64, "range": "0.28 eV, 57% of their mean size (0.13 eV without RPBE)"}, "reaction_energy_eV": {"rev-vdW-DF2": 0.24, "r²SCAN+rVV10": 0.04, "optB88-vdW": 0.23, "RPBE": 0.44, "range": "0.40 eV, 168% of their mean size (0.20 eV without RPBE)", "signs": "agree"}, "rates": {"about": "By transition-state theory, at kT/h over the highest in free energy of the top and the two sides, with no tunnelling, diffusion or count of equivalent paths. Where two fragments meet, a constant is per site, and is to be multiplied by both coverages. The adsorbate's atoms vibrate harmonically on a rigid slab, with imaginary modes and those under 50 cm⁻¹ raised to that, which understates the entropy of what is loosely bound.", "°C": [200, 300, 400], "forward": {"rev-vdW-DF2_zero_point_change_to_the_top_eV": -0.05, "rev-vdW-DF2_prefactor_over_the_top_at_300_°C_per_s": "6.1e+12", "log10_rate_constant_per_s": {"rev-vdW-DF2": [8.0, 8.9, 9.5], "r²SCAN+rVV10": [9.4, 10.0, 10.5], "optB88-vdW": [8.3, 9.1, 9.7], "RPBE": [6.4, 7.6, 8.4], "range": [3.0, 2.4, 2.1], "range_without_RPBE": [1.4, 1.1, 1.0]}}, "backward": {"rev-vdW-DF2_zero_point_change_to_the_top_eV": 0.01, "rev-vdW-DF2_prefactor_over_the_top_at_300_°C_per_s": "6.6e+12", "log10_rate_constant_per_s": {"rev-vdW-DF2": [10.0, 10.5, 10.8], "r²SCAN+rVV10": [9.3, 9.9, 10.3], "optB88-vdW": [10.2, 10.6, 11.0], "RPBE": [10.6, 11.0, 11.3], "range": [1.3, 1.1, 1.0], "range_without_RPBE": [0.9, 0.7, 0.7]}}}, "in_rev-vdW-DF2": {"apart": {"CF3*": "C to 1 Cu", "F*": "F to 3 Cu", "CF2*": "C to 2 Cu"}, "along_the_path": {"before": {"eV_against_the_top_on_the_structures_mesh": -0.49, "parting_C2–F4_Å": 1.38, "bonded": "C to 1 Cu"}, "top": {"eV_against_the_top_on_the_structures_mesh": 0.0, "parting_C2–F4_Å": 2.24, "bonded": "C to 1 Cu; F to 2 Cu"}, "after": {"eV_against_the_top_on_the_structures_mesh": -0.09, "parting_C2–F4_Å": 3.06, "bonded": "C to 1 Cu; F to 3 Cu"}}, "at_the_top": {"bonds_to_the_slab_Å": {"C2–Cu(s)": [1.92], "F4–Cu(s)": [2.1, 2.1]}, "own_bonds_Å": {"F1–C2": 1.31, "C2–F3": 1.31}, "bader_charge_e": -0.7, "bader_charges_e": {"F1": -0.64, "C2": 1.25, "F3": -0.64, "F4": -0.68}, "work_function_eV": {"clean": 5.02, "with_it": 5.01}, "d_band_centre_of_the_bonded_atoms_when_clean_eV": -2.44, "largest_move_of_a_slab_atom_Å": 0.14, "wavenumbers_cm-1": "121i 50 60 96 164 217 219 264 409 646 1117 1162", "structure_Å": "F1 0.00 0.00 2.80; C2 -0.52 0.92 2.02; F3 -1.04 1.83 2.80; F4 -2.43 -0.19 1.64; Cu(s) -0.29 1.06 0.12; Cu(s) -1.63 -1.24 0.02; Cu(s) -2.95 1.05 0.02"}}, "run_times": ["a search for a fragment's poses with the learned potential PET-MAD (68 atoms): 336 s on 16 vCPUs (AMD EPYC).", "a search for a step's saddles with the learned potential PET-MAD (68 atoms): 654 s on 16 vCPUs (AMD EPYC).", "rev-vdW-DF2 search for a saddle and its ends in our DFT code, with the learned potential PET-MAD choosing the steps (68 atoms): 238 s on 16 vCPUs (AMD EPYC).", "rev-vdW-DF2 relaxation of a slab in our DFT code (64 atoms): 33 s on 16 vCPUs (AMD EPYC).", "rev-vdW-DF2 single point on a slab in our DFT code, with a search for lower electronic states, 3 runs (64 to 68 atoms): 61 to 1,211 s each on 16 vCPUs (AMD EPYC, Intel Xeon).", "r²SCAN+rVV10 single point on a slab in our DFT code, with a search for lower electronic states, 2 runs (64 to 68 atoms): 150 to 156 s each on 16 vCPUs (AMD EPYC).", "optB88-vdW single point on a slab in our DFT code, with a search for lower electronic states, 2 runs (64 to 68 atoms): 51 to 216 s each on 16 vCPUs (AMD EPYC, Intel Xeon).", "RPBE single point on a slab in our DFT code, with a search for lower electronic states, 2 runs (64 to 68 atoms): 42 to 56 s each on 16 vCPUs (AMD EPYC).", "searches for saddles and their ends with a learned potential, and not DFT (68 atoms): 13 s on one shared H100.", "rev-vdW-DF2 force constants of an adsorbate by finite differences in our DFT code (68 atoms): 1,185 s on 16 vCPUs (Intel Xeon)."]}